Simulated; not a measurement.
{"formula": "Sm3AuO6", "space_group": "P-1", "property": "dielectric response", "method": {"name": "r²SCAN perturbation theory, at 0 K", "program": "our DFT code", "known_error": "In our tests against measurements, in r²SCAN, electronic permittivities under 5, in transition metals' compounds, were typically 10% off (4 crystals), and static ones under 20 were 4% off (85, mostly measured at room temperature); in oxides with 4f in the core, three electronic ones were within 7% and four static ones under 30 were 1 to 22% off."}, "notes": ["The indices and the reflectance, at normal incidence, hold well below the gap and above the vibrations, and the polarisability is by Clausius and Mossotti's relation. A single permittivity is a mean over directions, and the single index and the reflectance follow from the mean electronic permittivity. The principal indices are listed lowest first, and the birefringence is their spread.", "Tensors have x along a and y in the plane of a and b, and a Born tensor is that of the atom at its site's listed position, with a row for each direction of the field. An element's sites are numbered in the structure's order.", "The listed frequencies are harmonic, at Γ and transverse, with each degenerate set given once. Stability away from Γ wasn't calculated.", "The values leave out spin–orbit coupling.", "The remaining notes are on the crystal's structure and ground state.", "Sm is calculated as trivalent, with its 4f electrons held in the core, so their moment and levels are left out. Its PAW file is pslibrary's, regenerated with an added f projector that was set by agreement with VASP.", "Sm's empty 4f level may really lie below the conduction band, and narrow the gap.", "The gap in r²SCAN is usually too narrow, unless a real 4f level lies inside it.", "The ground state's values with spin–orbit coupling are our DFT code's without it, plus the changes that VASP finds in r²SCAN, since our DFT code can't add it with our PAW files that hold 4f electrons in the core."], "structure": {"cell": {"a": 3.727, "b": 5.629, "c": 7.073, "alpha": 90.74, "beta": 103.02, "gamma": 91.11}, "sites": [["Sm", "1a", 0, 0, 0], ["Sm", "2i", 0.3896, 0.471, 0.7335], ["Au", "1b", 0, 0, 0.5], ["O", "2i", 0.1293, 0.7923, 0.2954], ["O", "2i", 0.1555, 0.3003, 0.3835], ["O", "2i", 0.4834, 0.7443, 0.9792]], "relaxed_in": "r²SCAN", "starting_structure": "a measured one from the Crystallography Open Database"}, "values": {"static_permittivity": 17.0, "electronic_permittivity": 4.75, "ionic_permittivity": 12.2, "refractive_index": 2.18, "principal_refractive_indices": [2.009, 2.199, 2.316], "birefringence": 0.307, "reflectance_below_the_gap": 0.137, "electronic_polarisability_Å3_per_formula_unit": 19.2, "static_permittivity_tensor": [[12.6, -0.1, -1.1], [-0.1, 19.3, 4.9], [-1.1, 4.9, 19.0]], "electronic_permittivity_tensor": [[4.34, 0.11, -0.39], [0.11, 5.35, 0], [-0.39, 0, 4.55]], "born_charges_e": [{"site": "Sm1", "mean": 4.12, "tensor": [[4.46, 0.22, -0.42], [0.01, 3.59, -0.31], [-0.03, -0.67, 4.32]]}, {"site": "Sm2", "mean": 4.08, "tensor": [[3.68, -0.03, 0.11], [0.05, 4.66, 0.03], [0.02, 0.25, 3.91]]}, {"site": "Au", "mean": 1.85, "tensor": [[0.98, 0.14, -1.0], [0.12, 2.94, 0.27], [-1.11, 0.36, 1.63]]}, {"site": "O1", "mean": -2.23, "tensor": [[-2.02, 0.22, 0.38], [0.38, -2.41, -0.47], [0.41, -0.32, -2.26]]}, {"site": "O2", "mean": -2.16, "tensor": [[-1.93, -0.4, 0.04], [-0.56, -2.76, 0.62], [0.11, 0.42, -1.78]]}, {"site": "O3", "mean": -2.68, "tensor": [[-2.45, 0.04, 0.18], [0.07, -2.75, -0.16], [0.03, -0.19, -2.84]]}], "infrared_active_frequencies_cm-1": [66, 99, 122, 134, 151, 205, 288, 306, 316, 359, 379, 403, 459, 547, 624], "permittivity_that_each_adds": [3.82, 0.57, 0.41, 0.54, 0.65, 0.15, 1.0, 1.42, 1.51, 0.29, 0.18, 0.52, 0.68, 0.39, 0.11], "other_optical_frequencies_cm-1": [111, 125, 190, 240, 290, 344, 372, 398, 422, 565, 594, 638], "highest_polar_longitudinal_frequency_cm-1": 670}, "ground_state": {"method": "r²SCAN", "program": "our DFT code", "energy_above_hull_meV_per_atom": 0, "magnetic_order_without_4f_moments": "none"}, "notes_on_the_results": {"notes": ["Of the 12.2 that the ions add to the mean permittivity, 3.82 comes from the vibration at 66 cm⁻¹ (kinetic energy 70% Sm, 16% Au and 14% O), 1.51 from that at 316 cm⁻¹ (91% O) and 1.42 from that at 306 cm⁻¹ (90% O). The polar vibrations' mean frequency, weighted by what each adds and taken over inverse squares, is 106 cm⁻¹.", "The lowest optical vibration's kinetic energy is 70% Sm, 16% Au and 14% O, and the highest one's 100% O.", "The structure's symmetry forbids piezoelectricity."]}, "run_times": {"this_property": ["Our DFT code, r²SCAN DFPT Γ-point phonons, permittivity and Born charges with their ground state (10 atoms, 108 k-points, 192-point k-mesh for the field's response in a reduced basis, 648-point k-mesh for the sum of the electric susceptibility): 7.5 min on 16 vCPUs (AMD EPYC)."]}}